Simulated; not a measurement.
{"formula": "LaBiO2S", "space_group": "P3m1", "property": "band gap under pressure", "method": {"name": "r²SCAN, from cells of slightly less and more volume with the shape and atoms relaxed, at 0 K", "program": "dft", "known_error": "In our tests of r²SCAN on nine mostly stiff crystals without moments, the gap's dE/d ln V was on average 1.0 eV from the measured one and its dE/dP 7 meV per GPa, though a soft crystal's error per GPa can be many times that."}, "notes": ["The slopes leave out spin–orbit coupling, which can change them.", "The remaining notes are on the crystal's structure and ground state.", "Without spin–orbit coupling, the gap in r²SCAN of a compound of Pb, Bi or Po can be far wider than the real one, as it is in PbTe and Bi₂Te₃.", "With spin–orbit coupling a gap in r²SCAN is usually too narrow, so it needn't be nearer the real one than the gap without."], "caution": "Some of these results are doubtful; see the notes after them.", "structure": {"cell": {"a": 4.018, "c": 6.871}, "sites": [["La", "1a", 0, 0, 0], ["Bi", "1b", "1/3", "2/3", 0.4392], ["O", "1a", 0, 0, 0.3504], ["O", "1b", "1/3", "2/3", 0.1002], ["S", "1c", "2/3", "1/3", 0.7193]], "relaxed_in": "r²SCAN", "starting_structure": "a calculated one from the Open Quantum Materials Database"}, "values": {"gap_slope_with_pressure_meV_per_GPa": -7.5, "gap_slope_with_log_volume_eV": 0.78, "least_direct_gap_slope_with_log_volume_eV": -1.58, "hydrostatic_bulk_modulus_GPa": 104}, "ground_state": {"method": "r²SCAN", "program": "dft", "energy_above_hull_meV_per_atom": 55, "band_gap_eV": 2.93, "band_gap_with_spin_orbit_eV": 2.2, "magnetic_order": "none"}, "notes_on_the_results": {"notes": ["With 2% less and more volume (steps of 0.02 in ln V), and the shape and atoms relaxed, the pressure changes by +2.18 and −1.97 GPa, which is a bulk modulus of 104 GPa. Each 1% of volume changes a by 0.35% and c by 0.30%.", "The r²SCAN gap changes by −17 meV when squeezed and by +14 meV when stretched, so dE/d ln V is 0.78 eV and dE/dP is −7.5 meV per GPa.", "The least direct gap changes by +28 meV when squeezed and by −35 meV when stretched, so its dE/d ln V is −1.58 eV and its dE/dP is 15.2 meV per GPa.", "A slope of under 1 eV in the volume is within the method's error, so even its sign is unsure."]}, "run_times": {"this_property": ["r²SCAN relaxation in a fixed cell, 5 runs (5 atoms, 450 k-points): from 18 s (3 steps) to 46 s (5 steps) on 4 vCPUs (Intel Xeon), summing to 2.7 min.", "r²SCAN single point with band energies, 3 runs (5 atoms, 144 k-points): from 11 s (bands at 54 k-points) to 15 s (bands at 49 k-points) on 4 vCPUs (Intel Xeon), summing to 41 s.", "Together these used 13 vCPU-minutes."]}}